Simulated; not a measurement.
{"formula": "PdTi2S4", "space_group": "C2/m", "property": "optical response and colour of a metal", "method": {"name": "r²SCAN", "program": "dft", "known_error": "In our tests on 21 metals, its reflectance near 633 nm missed the measured one by 4 percentage points in the median, but by 19 to 28 in copper, TiN and AuAl₂, and in an earlier test by 38 in VN."}, "notes": ["The spectrum is that of independent particles, without local fields or spin–orbit coupling. The free electrons' damping isn't calculated, but taken as 0.1 eV. The transitions between bands are smeared by 0.1 eV, and their lifetimes, which would smooth peaks and dips, are left out.", "A reflectance is a flat surface's at normal incidence, and the colour is that of its mirror reflection in daylight. They and ε are means over polarisations. The film is free-standing and has that mean ε, and the sunlight is AM1.5G. The sphere is far smaller than the wavelength, and a value for a range is a mean over photon energy. The dip is the lowest clear local minimum from 390 to 750 nm, and its place is only rough.", "The lowest plasmon is taken as the first energy at which ε₁ rises through zero with an ε₂ under 2, or under 5 if that zero is sharp. The strongest peak of energy loss can lie far higher. Over 8 eV ε₁ often grazes zero, so the plasmon can be many eV wide, and another zero could have counted. Its energy hasn't been tested against measurement."], "values": {"unscreened_plasma_energy_of_free_electrons_eV": 2.01, "least_unscreened_plasma_energy_over_polarisations_eV": 1.63, "polarisation_of_plasmon_and_onset": "in the direction in which the crystal conducts best", "lowest_plasmon_eV": 20.58, "interband_onset_eV": null, "reflectance_percent": {"450 nm": 31, "550 nm": 41, "633 nm": 42, "650 nm": 42}, "permittivity_at_633_nm": {"ε1": 3.6, "ε2": 13}, "dip_in_reflectance": {"wavelength_nm": 480, "reflectance_percent": 31}, "interband_ε2": {"0.5 eV": 36, "0.75 eV": 32, "1 eV": 28, "1.25 eV": 19, "1.5 eV": 14, "2 eV": 13, "3 eV": 9.3, "5 eV": 7.1}, "colour_CIELAB": {"L*": 69, "a*": 2, "b*": 11, "C*": 11}, "sunlight_absorbed_by_an_opaque_piece_percent": 54, "daylight_through_a_10_nm_film_percent": 40, "width_of_hyperbolic_range_eV": 0.0, "absorption_of_a_small_sphere_in_water_um2_per_um3": {"400 to 700 nm": 17, "700 to 1350 nm": 8.1}, "mean_interband_ε2_from_800_to_2500_nm": 25}, "structure": {"cell": {"a": 13.32, "b": 3.446, "c": 5.948, "beta": 116.48}, "sites": [["Pd", "2a", 0, 0, 0], ["Ti", "4i", 0.2553, 0, 0.2507], ["S", "4i", 0.1288, 0, 0.7968], ["S", "4i", 0.367, 0, 0.6999]], "relaxed_in": "r²SCAN", "starting_structure": "a calculated one from the Alexandria database"}, "ground_state": {"method": "r²SCAN", "program": "dft", "energy_above_hull_meV_per_atom": 7, "magnetic_order": "none"}, "notes_on_the_results": {"notes": ["The free electrons' plasma energy is 2.01 eV (2.4 at 37° from a, 2.0 along b and 1.6 at 10° from c). The plasmon is given for light polarised in the direction in which the crystal conducts best. That polarisation's ε₁ first rises through zero at 1.15 eV, but with an ε₂ of 15 that is too damped to count as a plasmon. The lowest zero that is sharp, or has little loss, is the plasmon at 20.58 eV.", "Up to 8 eV, the mean ε₂ of the transitions between bands has a local peak of 10 at 3.3 eV. For light polarised in the direction in which the crystal conducts best, the ε₂ of the transitions between bands is already over 1 at 0.3 eV, the lowest energy that is looked at, so no onset is given. A clear window, in which it stays under 1 just above the plasmon, is looked for only where the plasmon lies under 5 eV.", "At 633 nm, depending on the polarisation, the reflectance runs from 40 to 46%, a contrast of 7 points by the unrounded values.", "Between 0.5 and 5 eV, a small sphere of it in water absorbs with its most prominent peak at 2.36 eV, where its cross-section for each volume is 23 μm² per μm³ and ε is 0.48 + 6.7i for the polarisation that absorbs most. By 5 eV that cross-section has risen further, to 55. The sphere's plasmon needs ε₁ near −3.5 and a small ε₂.", "From 0.3 eV, the lowest energy that is looked at, to 1.59 eV, ε₁ is negative for one polarisation and positive for another, and that is the widest of several such stretches. But to count as hyperbolic it has to be larger in size than ε₂ in both, and no such range is 0.05 eV wide. Within that stretch it comes nearest at 0.30 eV, where ε is −29 + 85i nearly perpendicular to the bc plane and 16 + 40i at 4° from c."]}, "run_times": {"this_property": ["r²SCAN single point with independent-particle optics (7 atoms, 512 k-points, 256-point k-mesh for the optics, 86 bands, k·p interpolation between the k-points): 73 s on 4 vCPUs (AMD EPYC)."]}}